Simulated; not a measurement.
{"formula": "La2MnIr3Si4", "space_group": "P-4m2", "property": "electric field gradients and quadrupole couplings", "method": {"name": "r²SCAN", "program": "dft", "known_error": "These runs use the DFT code's usual PAW data, as the ground state did."}, "notes": ["The gradients are for atoms at rest. Vzz is the tensor's principal value of largest size. A coupling is the size of eQVzz/h, for the isotope's tabulated quadrupole moment Q (Stone, IAEA, INDC(NDS)-0833, 2021). A site's number counts its element's sites in the structure's order.", "Spin–orbit coupling is left out, which can move the gradients at and beside Ir. In our tests it moved some heavy elements' by next to nothing, and Bi's in Bi₂Se₃ by over half.", "The remaining notes are on the crystal's structure and ground state.", "r²SCAN can give a metal moments that are too large, or that the real one lacks, and can choose the wrong order."], "caution": "Some of these results are doubtful; see the notes after them.", "structure": {"cell": {"a": 4.193, "c": 10.144}, "sites": [["La", "2g", 0, 0.5, 0.256], ["Mn", "1a", 0, 0, 0], ["Ir", "1b", 0.5, 0.5, 0], ["Ir", "2g", 0, 0.5, 0.622], ["Si", "1c", 0.5, 0.5, 0.5], ["Si", "1d", 0, 0, 0.5], ["Si", "2g", 0, 0.5, 0.8657]], "relaxed_in": "r²SCAN", "starting_structure": "a calculated one from the Alexandria database"}, "values": {"sites": {"La": {"Vzz_1e21_V_per_m2": 5.91, "asymmetry": 0.09, "isotope": "139La", "quadrupole_coupling_size_MHz": 29.4, "highest_NQR_line_MHz": 6.31}, "Mn": {"Vzz_1e21_V_per_m2": -0.67, "asymmetry": 0.63, "isotope": "55Mn", "quadrupole_coupling_size_MHz": 5.32, "highest_NQR_line_MHz": 1.5}, "Ir1": {"Vzz_1e21_V_per_m2": 2.64, "asymmetry": 0.45, "Vzz_axis": "along c", "isotope": "191Ir", "quadrupole_coupling_size_MHz": 52.2, "highest_NQR_line_MHz": 27.0}, "Ir2": {"Vzz_1e21_V_per_m2": 2.12, "asymmetry": 0.66, "isotope": "191Ir", "quadrupole_coupling_size_MHz": 41.8, "highest_NQR_line_MHz": 22.4}, "Si1": {"Vzz_1e21_V_per_m2": -2.27, "asymmetry": 0.17}, "Si2": {"Vzz_1e21_V_per_m2": -2.44, "asymmetry": 0.07}, "Si3": {"Vzz_1e21_V_per_m2": 0.67, "asymmetry": 0.29}}}, "ground_state": {"method": "r²SCAN", "program": "dft", "energy_above_hull_meV_per_atom": 50, "magnetic_order": "antiferromagnetic"}, "notes_on_the_results": {"notes": ["At Ir2, a coarser mesh of k-points changes the gradient by 10%.", "By Löwdin's projections in the DFT code, Ir1's d orbitals hold 8.09 electrons, and dxy + dx²−y² − (dxz + dyz)/2 − dz² is −0.05, with z along the axis of Vzz; Ir2's d orbitals hold 8.11 electrons, and dxy + dx²−y² − (dxz + dyz)/2 − dz² is +0.01, with z along the axis of Vzz. These counts move charge from anions to cations, so they compare only between sites with like neighbours, and to about 0.03 electron. A positive imbalance makes Vzz more positive, but uneven p orbitals, which aren't counted, often outweigh it.", "The gradient at Ir1 and Ir2 is less sure than the known error says.", "At La, Mn, Si1, Si2 and Si3, a coarser mesh of k-points may change the gradient by up to a quarter, or by 0.04 × 10²¹ V/m² where it is small.", "The gradients are those of the magnetic state, whose order, uneven filling of the orbitals or slight distortion can give a site a gradient or an asymmetry that the structure's symmetry forbids. Where it makes a site's atoms differ, the largest is given. Vzz runs from −0.89 to +2.12 at Ir2, from +5.37 to +5.91 at La and from +0.54 to +0.67 at Si3. An NQR line leaves out the hyperfine field of that order, which would split it."]}, "run_times": {"this_property": ["r²SCAN single point with electric field gradients (20 atoms, 512 k-points, spin-polarised): 5.5 min on 16 vCPUs (Intel Xeon).", "r²SCAN single point with electric field gradients on a coarser k-mesh as a check (20 atoms, 280 k-points, spin-polarised): 3.3 min on 16 vCPUs (Intel Xeon).", "r²SCAN single point (20 atoms, 280 k-points, spin-polarised): 63 s on 16 vCPUs (AMD EPYC).", "Together these used 2.6 vCPU-hours."]}}